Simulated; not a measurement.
{"formula": "BaSrPd2As4", "space_group": "Amm2", "property": "plasma frequency and Fermi velocity", "method": {"name": "r²SCAN", "program": "The DFT code and BoltzTraP2 26.3.1", "known_error": "In our tests on 28 metals, its plasma frequencies missed the measured ones by 13% in the median and were mostly too high, most of all in the magnets Fe and FeSn, at 1.7 and 2.6 times the measured."}, "notes": ["BoltzTraP2 interpolated the bands from 1368 irreducible k-points. The sums over the Fermi surface are at 300 K, without spin–orbit coupling. The plasma frequency is Drude's, unscreened. All electrons are taken to have one mean free path λ, which isn't calculated. Correlations that make electrons heavier are left out."], "structure": {"cell": {"a": 4.622, "b": 4.623, "c": 17.142}, "sites": [["Ba", "2a", 0, 0, 0], ["Sr", "2b", 0.5, 0, 0.2124], ["Pd", "2a", 0, 0, 0.7896], ["Pd", "2b", 0.5, 0, 0.4186], ["As", "2a", 0, 0, 0.3548], ["As", "2a", 0, 0, 0.6436], ["As", "2b", 0.5, 0, 0.5705], ["As", "2b", 0.5, 0, 0.8517]], "relaxed_in": "r²SCAN", "starting_structure": "a calculated one from the Open Quantum Materials Database"}, "values": {"plasma_frequency_eV": 4.07, "rms_fermi_velocity_1e5_m_per_s": 6.91, "resistivity_times_mean_free_path_1e-16_ohm_m2": 21.9, "lowest_plasma_frequency_eV": 2.24, "highest_plasma_frequency_eV": 5.16, "resistivity_times_mean_free_path_along_best_axis_1e-16_ohm_m2": 15.1, "resistivity_times_mean_free_path_along_worst_axis_1e-16_ohm_m2": 57.2}, "ground_state": {"method": "r²SCAN", "program": "dft", "energy_above_hull_meV_per_atom": 8, "magnetic_order": "none"}, "notes_on_the_results": {"notes": ["The plasma frequency is 5.16 eV along a, 4.24 along b and 2.24 along c, with a root mean square of 4.07. On their own k-mesh, these sums have 0.30 states per eV and atom at the Fermi level.", "The resistivity times λ is 15.1 × 10⁻¹⁶ Ω m² along a, 18.9 along b and 57.2 along c, with a harmonic mean of 21.9."]}, "run_times": {"this_property": ["r²SCAN single point with band energies (8 atoms, 280 k-points, bands at 84 k-points): 42 s on 4 vCPUs (AMD EPYC).", "r²SCAN single point with band energies, 6 runs (8 atoms, 280 k-points): from 21 s (bands at 204 k-points) to 51 s (bands at 1,368 k-points) on 16 vCPUs (AMD EPYC), summing to 2.9 min.", "BoltzTraP2, band interpolation and Boltzmann transport, 4 runs (8 atoms, 4 bands): from 5 s (523 irreducible k-points) to 10 s (1,368 irreducible k-points) on 4 vCPUs (Intel Xeon), summing to 28 s.", "Together these used 52 vCPU-minutes."]}}